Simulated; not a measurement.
{"formula": "CoNi4Al5", "space_group": "P4/mmm", "property": "magnetic moments under pressure", "method": {"name": "r²SCAN, from cells of slightly less and more volume with the shape and atoms relaxed, at 0 K", "program": "dft", "known_error": "In our tests of r²SCAN on three strongly magnetic metals, the net moment's fall with pressure was within 12% of the measured one in two of them, but three times too small in YFe₂, and in 29 crystals whose d ln m/d ln V was 1 or more, another meta-GGA found no magnetic order in half, and typically differed by a factor of two in the rest."}, "notes": ["The remaining notes are on the crystal's structure and ground state.", "r²SCAN puts the magnetic metals Cr, Fe and Co too low in energy beside many of their compounds, so one that has been made can seem unstable, most of all where that element is among its competing phases.", "r²SCAN can give a metal moments that are too large, or that the real one lacks, and can choose the wrong order."], "caution": "The crystal's structure or ground state is in some doubt; see the notes after the results.", "values": {"log_moment_slope_with_log_volume": 2.64, "hydrostatic_bulk_modulus_GPa": 177}, "structure": {"cell": {"a": 2.863, "c": 14.246}, "sites": [["Co", "1a", 0, 0, 0], ["Ni", "2g", 0, 0, 0.1987], ["Ni", "2g", 0, 0, 0.3986], ["Al", "1d", 0.5, 0.5, 0.5], ["Al", "2h", 0.5, 0.5, 0.0972], ["Al", "2h", 0.5, 0.5, 0.299]], "relaxed_in": "r²SCAN", "starting_structure": "a calculated one from the Alexandria database"}, "ground_state": {"method": "r²SCAN", "program": "dft", "energy_above_hull_meV_per_atom": 5, "magnetic_order": "ferromagnetic", "kind_of_order_is_decided_in_this_method": false}, "notes_on_the_results": {"notes": ["With 2% less and more volume (steps of 0.02 in ln V), and the shape and atoms relaxed, in the same magnetic order, the pressure changes by +3.69 and −3.38 GPa, which is a bulk modulus of 177 GPa. Each 1% of volume changes a by 0.34% and c by 0.33%.", "The integral of the spin density's size, which is 0.11 μB per atom, changes by −5.30% when squeezed and by +5.24% when stretched, so d ln m/d ln V is 2.64. The net moment changes by −0.035 and +0.033 μB per formula unit.", "The remaining notes are on the crystal's structure and ground state.", "The magnetic order is undecided, since the lowest states are too close to rank with confidence."]}, "run_times": {"this_property": ["r²SCAN relaxation in a fixed cell, 5 runs (10 atoms, 864 k-points, spin-polarised): from 13 s (1 step) to 26 s (3 steps) on 16 vCPUs (AMD EPYC), summing to 94 s."]}}